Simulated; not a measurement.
{"material": "amorphous As₃₀Ge₂₀Sn₁₅Te₃₅", "nominal_atomic_percent": {"As": 30.0, "Ge": 20.0, "Sn": 15.0, "Te": 35.0}, "how_its_cells_were_made": "A learned potential (a NEP) cooled 6 melts of about 100 atoms (starting temperature 1200 K) at 0.7 K/ps, under 0.3 GPa, and another, PET-MAD, annealed them. VASP, in r²SCAN+rVV10 without spin, then relaxed each glass's atoms and volume at 0 K. The melts were cooled under a load, which was chosen to bring six trial glasses near their measured densities. So fast a quench leaves more disorder than a real glass has, and the composition may really crystallise or unmix.", "cell": "Number 6 of 6. One cell's values scatter about the glass's.", "atoms_in_the_cell": {"As": 30, "Ge": 20, "Sn": 15, "Te": 35}, "structure": {"method": "A learned potential's quench, last relaxed in r²SCAN+rVV10 by our DFT code.", "cubic_cell_side_angstrom": 14.387, "positions_angstrom": {"As": [[11.14, 2.02, 1.82], [6.81, 12.84, 2.65], [12.11, 3.85, 0.46], [1.19, 1.61, 7.8], [13.41, 3.39, 3.91], [9.32, 2.95, 5.74], [6.5, 9.35, 1.21], [1.99, 10.27, 9.28], [8.75, 2.04, 1.1], [5.25, 10.65, 11.91], [0.93, 12.14, 8.0], [8.81, 14.26, 14.32], [10.8, 10.5, 5.48], [7.76, 2.65, 11.73], [5.39, 12.38, 13.65], [2.13, 14.03, 8.99], [4.7, 13.97, 2.1], [7.38, 11.59, 0.53], [3.69, 7.17, 13.74], [12.55, 0.04, 12.71], [3.65, 12.05, 0.95], [10.75, 9.45, 11.0], [2.88, 3.36, 4.66], [4.49, 10.13, 2.31], [4.1, 10.83, 8.15], [11.07, 6.32, 12.2], [11.07, 0.71, 10.88], [11.38, 3.14, 10.9], [10.45, 4.08, 13.03], [13.17, 6.55, 13.47]], "Ge": [[5.56, 8.7, 13.42], [13.2, 10.06, 10.53], [12.93, 1.44, 7.84], [10.39, 4.82, 6.94], [2.76, 10.73, 11.63], [0.31, 9.11, 6.58], [2.51, 3.08, 9.54], [8.8, 0.42, 11.9], [12.93, 1.28, 5.22], [1.22, 3.2, 2.77], [9.15, 3.34, 9.82], [12.74, 11.14, 13.4], [0.4, 14.31, 10.92], [11.25, 14.34, 0.41], [10.46, 12.79, 6.53], [4.53, 13.46, 8.34], [1.99, 8.83, 13.1], [5.55, 2.52, 10.73], [2.24, 1.18, 5.6], [10.26, 8.76, 7.32]], "Sn": [[8.09, 0.77, 3.5], [0.64, 4.55, 6.01], [9.67, 7.74, 14.08], [2.82, 3.67, 13.38], [7.14, 10.9, 8.98], [6.65, 10.67, 4.64], [4.29, 7.89, 6.25], [13.75, 2.28, 13.5], [3.07, 7.75, 1.94], [5.07, 5.28, 8.19], [12.78, 5.97, 2.86], [7.53, 4.49, 14.06], [5.76, 0.97, 14.29], [5.42, 2.37, 3.92], [8.18, 7.24, 4.12]], "Te": [[10.11, 11.23, 12.79], [1.13, 5.39, 1.35], [2.12, 5.52, 8.45], [5.06, 6.72, 3.68], [0.16, 7.73, 11.56], [12.6, 12.38, 1.43], [13.14, 12.85, 9.28], [4.36, 14.04, 5.67], [10.93, 6.7, 5.23], [5.11, 2.3, 8.17], [1.47, 1.39, 0.83], [0.4, 3.92, 11.52], [10.9, 14.14, 4.16], [7.5, 7.42, 12.23], [10.04, 11.01, 9.01], [4.81, 5.0, 11.21], [3.78, 1.08, 12.07], [3.47, 10.63, 5.61], [7.71, 12.68, 6.52], [12.39, 8.71, 0.54], [5.08, 3.62, 1.28], [7.05, 13.64, 10.41], [8.75, 5.71, 8.84], [0.85, 9.52, 1.0], [9.25, 5.76, 1.74], [8.98, 1.51, 7.91], [1.43, 12.64, 12.75], [12.76, 4.24, 7.98], [12.8, 8.31, 8.34], [13.32, 10.72, 4.93], [7.11, 8.48, 6.87], [0.5, 14.15, 4.31], [0.59, 7.12, 4.74], [7.12, 4.36, 5.32], [9.36, 10.01, 3.32]]}}, "density": {"method": "The volume that VASP's r²SCAN+rVV10 gave after the learned potential's quench.", "known_error": "It was about 4% under the measured density in 32 chalcogenide glasses and films.", "g_per_cm3": 5.55}, "thermal_conductivity": {"method": "Calculated by the harmonic theory of Allen and Feldman, in r²SCAN+rVV10 without spin, by our plane-wave PAW DFT code. That relaxed the cell's atoms again at its volume, to 0.003 eV/Å, and found its force constants by perturbation theory, at 300 eV and Γ. They were interpolated to 4×4×4 wavevectors. The long-ranged forces of the Born charges are left out in this cell, where the filled and empty levels at that k-point, which may be a defect's, lie within 0.5 eV, and the levels there are smeared by 0.05 eV. A mode's diffusivity sums its couplings to the others by the heat flux, and we gave that sum's delta function a Gaussian's standard deviation of 0.34 meV, which is four spacings of the lower half of the modes. The modes have Bose–Einstein statistics, and the structure is frozen at every temperature. Anharmonicity, the long free paths of sound waves, any electrons' heat and a film's interfaces are left out.", "known_error": "It usually reads low, and it failed its check on changes. For about 35 chalcogenide glasses and films at room temperature, it gave a median of about 0.75 of the measured value, and 0.6 to 1.15 for eight in ten. Most bulk selenides read about 0.7, as did Ge₂Sb₂Te₅, the best-measured film, while one laboratory's films and two Te-rich glasses mostly read high. It followed the changes among bulk Ge–Ga–Se glasses, but among like tellurides it did worse than assuming none. Other temperatures are unchecked, and many such glasses soften or crystallise below 600 K.", "at_300_k_w_per_m_k": 0.168, "along_x_y_and_z_at_300_k_w_per_m_k": [0.184, 0.161, 0.158], "by_temperature_w_per_m_k": {"100 K": 0.156, "150 K": 0.163, "200 K": 0.166, "250 K": 0.167, "300 K": 0.168, "400 K": 0.168, "500 K": 0.169, "600 K": 0.169}}, "run_times": ["r²SCAN+rVV10 relaxation, perturbation theory and Allen–Feldman sums in our DFT code (100 atoms): 957 s on 16 vCPUs (AMD EPYC)."]}